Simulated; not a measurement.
{"formula": "TiZn16", "space_group": "Cmcm", "property": "relaxed structure and formation energy", "method": {"name": "r²SCAN", "program": "dft", "known_error": "On alloys and other crystals with few anions or none in our tests, it missed measured formation enthalpies by 0.05 eV per atom and volumes by 1.5% on average. Its competing phases and elements may have used one too. Put on one zero, their energies agreed within 0.13 meV per atom in nine of ten, but about one magnetic run in fifty ended in another state."}, "notes": ["A learned potential took the relaxation's first steps, and DFT finished it. No distortion of lower symmetry was looked for, except any that an order of spins or orbitals brings, so the crystal may be unstable against one.", "The hull is built from a list of measured and predicted phases of these elements, in the same method. Most of those were relaxed by a learned potential and then loosely by DFT, which in a few left the potential's cell as it was.", "In our tests the cohesive energies of 22 transition metals missed by 0.4 eV per atom on average, and a compound carries its elements' errors in proportion.", "The states at the Fermi level are averaged over about 0.1 eV.", "A label such as Zn1 counts that element's sites, in the structure's order.", "The formation energy is relative to ω-Ti (lower in r²SCAN than its usual form) and hcp Zn.", "Our list of phases has no other structure of this formula, so none was compared."], "caution": "Some of these results are doubtful; see the notes after them.", "structure": {"cell": {"a": 7.54, "b": 11.251, "c": 11.583}, "sites": [["Ti", "4c", 0, 0.0466, 0.25], ["Zn", "4a", 0, 0, 0], ["Zn", "4c", 0, 0.2875, 0.25], ["Zn", "8f", 0, 0.1762, 0.64], ["Zn", "8f", 0, 0.381, 0.5328], ["Zn", "8g", 0.1662, 0.6445, 0.25], ["Zn", "16h", 0.1682, 0.186, 0.0695], ["Zn", "16h", 0.2025, 0.4471, 0.1356]], "relaxed_in": "r²SCAN", "before_relaxation": {"source": "a measured one from the Crystallography Open Database", "space_group": "Cmcm", "cell": {"a": 7.72, "b": 11.449, "c": 11.755}, "sites": [["Ti", "4c", 0, 0.047, 0.25], ["Zn", "4a", 0, 0, 0], ["Zn", "4c", 0, 0.2886, 0.25], ["Zn", "8f", 0, 0.1763, 0.6399], ["Zn", "8f", 0, 0.3807, 0.5306], ["Zn", "8g", 0.166, 0.6447, 0.25], ["Zn", "16h", 0.1684, 0.1865, 0.0702], ["Zn", "16h", 0.2058, 0.4471, 0.1352]]}}, "values": {"formation_energy_eV_per_atom": -0.068, "energy_above_hull_meV_per_atom": 0, "cohesive_energy_eV_per_atom": 1.73, "band_gap_eV": 0.0, "states_at_fermi_level_per_eV_per_atom": 0.24, "unenhanced_sommerfeld_coefficient_mJ_per_K2_per_mol_of_atoms": 0.57, "density_g_per_cm3": 7.4, "volume_Å3_per_atom": 14.45, "magnetic_order": "none", "dimensions_of_bonding": 3, "is_polar": false, "nearest_neighbours_Å": {"Zn–Zn": 2.48, "Ti–Zn": 2.71}, "neighbours": {"Ti": "15 Zn at 2.71 to 2.94 Å", "Zn1": "10 Zn (2 at 2.56, 4 at 2.58 and 4 at 2.80 Å) and 2 Ti at 2.94 Å [icosahedron]", "Zn2": "10 Zn (8 at 2.70 and 2 at 2.99 Å) and 1 Ti at 2.71 Å", "Zn3": "11 Zn at 2.55 to 3.05 Å and 1 Ti at 2.81 Å", "Zn4": "12 Zn at 2.59 to 2.82 Å [distorted cuboctahedron]", "Zn5": "10 Zn at 2.48 to 2.99 Å and 1 Ti at 2.75 Å", "Zn6": "12 Zn at 2.48 to 3.05 Å and 1 Ti at 2.90 Å", "Zn7": "11 Zn at 2.59 to 3.05 Å and 1 Ti at 2.84 Å"}, "lowest_mixture_of_other_formulas": [{"formula": "Ti5Zn39", "space_group": "C2/m", "share_of_atoms": 0.518, "formation_energy_eV_per_atom": -0.119, "structure_is_by_analogy": true}, {"formula": "Zn", "share_of_atoms": 0.482}], "energy_above_that_mixture_meV_per_atom": -7}, "measured": ["Measured at an unlisted temperature: a = 7.720 Å, b = 11.449 Å and c = 11.755 Å (Saillard et al., Acta Crystallographica B 37, 224, 1981; COD 2106428). The relaxed volume is 5.4% smaller. In the measured cell, the relaxed fractional coordinates put every atom within 0.03 Å of its measured place.", "Measured: density 6.99 g/cm³ (X-ray density, X-ray diffraction).", "Measured: volume 15.28 Å³/atom (diffraction)."], "notes_on_the_results": {"notes": ["Its volume ends 5% smaller than in the measured structure from which it began, which is beyond the usual error.", "The relaxed crystal is itself among the listed phases, one from the Materials Project, and the Materials Project or the COD lists a sample in its space group.", "No lower state came from starting with parallel or opposed spins."]}, "run_times": {"relaxation_and_ground_state": ["The learned potential PET-MAD, first guess at the structure, which DFT may not use (34 atoms): 15 s on 4 vCPUs (Intel Xeon).", "r²SCAN single point (34 atoms, 18 k-points, spin-polarised): 41 s on 4 vCPUs (AMD EPYC).", "r²SCAN single point, 12 runs: from 14 s (34 atoms, 108 k-points, light settings) to 96 s (68 atoms, 48 k-points, spin-polarised, light settings) on 16 vCPUs (AMD EPYC), summing to 9.2 min.", "r²SCAN relaxation (34 atoms, 96 k-points, 7 steps): 55 s on 16 vCPUs (AMD EPYC).", "r²SCAN single point with band energies (34 atoms, 108 k-points, bands at 109 k-points): 69 s on 16 vCPUs (AMD EPYC).", "Together these used 3.1 vCPU-hours."]}}